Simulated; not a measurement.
{"material": "amorphous SiO₂/largely crystalline HfO₂ with an oxide layer of 75% Zr and 25% Ca", "family": "dipole layers between amorphous silica and largely crystalline hafnia", "design": {"dopant": "Zr", "codopant": "Ca", "share": 25}, "added_cations_1e14_per_cm2": {"Ca": 1.81, "Zr": 5.44}, "method": "Learned potentials made this structure. NEP89 quenched the two films, and PET-MAD relaxed them, and then, with every mass set to 25 u, melted the middle of the stack at 5000 K, held it at 3200 K for 4.5 ps, cooled it to 1400 K in 9 ps and then to 100 K, and relaxed it. r²SCAN at 500 eV (PAW, Γ point, dipole correction) then relaxed it for up to 12 steps, towards 0.12 eV/Å. Atoms tagged 0 stayed where the potentials put them, and those tagged 2 moved as one body. The undoped stacks' and crystalline oxides' values were calculated beforehand in the DFT code, with the same PAW files. A threshold shift is the vacuum step of a blank, which is the same stack with a layer of HfO₂, less this stack's.", "check_against_measurements": "This method missed its check: for six elements, differences between mean shifts were 0.32 V off, where 0.25 was allowed and predicting no change gives 0.44. That supports a large change's direction, and not its size. The other quantities are unchecked. No measured shift was compared for Ca. No measured shift was compared for Zr.", "limits": "There is no silicon channel, gate metal or fixed charge, and the layer was put at the interface by hand. The potentials have no explicit long-range electrostatics. PET-MAD's energies favour large dipoles more than r²SCAN's do, so it probably exaggerates differences between layers. The slab's free faces can set its gap. The melt's height is fixed by an assumed volume for each oxide, which the added thickness mostly repeats.", "note": "This is one small glass. Its step scatters from glass to glass by 0.6 to 1.2 V, depending on the layer, so only the mean of many is a prediction. A state's shares are as the DFT code divides it among the atoms, and another division would give other shares.", "zero_of_the_shifts": "The blank only adds HfO₂ to HfO₂, which should shift nothing, yet its vacuum step lies 0.26 ± 0.05 V from that of the stack with no layer, for an unknown cause. So the zero of these shifts is unsure by about that much, and those from the blank were mostly more negative than the measured ones.", "threshold_shift_of_all_cells_V": {"mean": -0.308, "standard_error": 0.065, "cells": 126, "mean_from_the_stack_with_no_layer": -0.053}, "r2SCAN": {"vacuum_step_hafnia_less_silica_eV": -1.547, "slab_gap_eV": 4.102, "highest_filled_state_shares": {"O": 0.95, "Si": 0.04, "Hf": 0.0, "Ca": 0.0, "Zr": 0.01}, "lowest_empty_state_shares": {"O": 0.41, "Si": 0.0, "Hf": 0.4, "Ca": 0.0, "Zr": 0.19}, "threshold_shift_V": -0.155, "largest_force_left_eV_per_angstrom": 0.093, "dopants": {"Ca": {"effective_coordination_number": 4.84, "oxygen_bond_angstrom": 2.37, "share_of_its_oxygens_on_Si": 0.5, "share_of_its_oxygens_on_Hf": 0.8}, "Zr": {"effective_coordination_number": 4.99, "oxygen_bond_angstrom": 2.077, "share_of_its_oxygens_on_Si": 0.24, "share_of_its_oxygens_on_Hf": 0.79}}, "Si_O_Si_bridges": 41, "oxygens_on_one_Si": 14, "O_O_bonds": 0}, "structure_from_the_learned_potentials": {"cell_angstrom": [10.5, 10.5, 29.0], "elements": "O O O O O Si Si Si Si O Si Si O O O O O O O O Si Si O O Si Si O O O O Si O O Si Si O O Si O O Si Si Si Si O Si O O O O O O Si Si O O O Si O O O O O Si O O O O O Si O O Hf O Hf Hf Hf Hf O O O O O O O O O O O Hf O O O O O O O O O O O O O O Hf Hf Hf O O O O O Hf Hf Hf O O O O O Hf Hf Hf Hf Hf Hf O Hf O Hf Hf O O O O O Hf Hf O O Hf O O O O O O O Ca O Zr O O O Ca O O O Zr Zr Zr Zr O Zr O O", "tags": "0110100111100100111001010110001111000011111110111000011100000000001110012211112111212112212221211212122112122121212112121221222211221111212221121111111111111111111111", "positions_angstrom": [[1.5, 6.109, 8.624], [0.794, 10.136, 11.556], [8.521, 7.2, 13.718], [9.453, 1.032, 5.298], [9.669, 9.648, 14.129], [4.208, 8.184, 6.303], [9.647, 2.476, 6.092], [1.695, 6.476, 13.43], [10.114, 9.531, 10.614], [3.372, 9.678, 10.396], [7.483, 3.905, 9.547], [3.072, 6.487, 8.491], [7.533, 4.379, 7.994], [9.764, 4.846, 12.117], [8.498, 3.562, 5.679], [2.8, 2.696, 7.617], [2.018, 1.522, 9.802], [1.125, 3.859, 10.513], [4.86, 5.555, 12.085], [9.347, 2.106, 7.656], [7.524, 4.675, 6.408], [10.11, 4.463, 10.606], [7.769, 8.031, 7.736], [2.031, 2.304, 12.464], [6.704, 9.218, 7.766], [0.16, 6.931, 8.958], [6.951, 4.971, 13.524], [3.265, 4.152, 5.532], [8.193, 6.123, 6.023], [9.105, 8.671, 5.496], [2.233, 2.708, 10.894], [3.837, 3.016, 10.63], [9.343, 0.219, 9.772], [5.326, 2.333, 10.832], [9.963, 10.041, 5.809], [0.976, 9.902, 5.29], [5.645, 8.907, 6.581], [2.952, 1.328, 8.481], [5.381, 0.726, 11.079], [2.474, 9.986, 13.877], [6.206, 4.677, 12.108], [4.112, 6.834, 11.496], [9.514, 8.343, 13.19], [8.273, 2.929, 15.485], [9.825, 5.834, 9.776], [2.338, 2.895, 6.06], [9.125, 3.065, 14.123], [3.821, 6.663, 9.921], [7.007, 4.984, 10.708], [3.351, 7.867, 7.656], [0.69, 3.065, 5.928], [9.98, 10.101, 7.431], [4.397, 5.188, 6.171], [4.817, 10.197, 9.916], [5.887, 9.194, 9.216], [5.878, 3.085, 12.163], [5.934, 4.643, 5.968], [2.359, 10.478, 5.905], [3.961, 5.355, 7.739], [3.424, 9.337, 5.483], [2.252, 0.192, 7.537], [2.692, 1.472, 5.31], [4.458, 0.77, 8.745], [8.807, 7.499, 6.629], [10.143, 7.243, 7.493], [4.354, 6.725, 5.556], [0.31, 8.336, 9.744], [8.973, 3.43, 10.038], [6.371, 2.72, 9.634], [9.003, 0.622, 8.213], [7.481, 0.161, 7.783], [2.534, 6.907, 12.07], [3.912, 4.862, 23.282], [5.062, 3.111, 23.706], [8.996, 5.225, 13.833], [9.087, 6.11, 17.098], [5.852, 8.388, 16.465], [1.569, 6.006, 16.345], [10.312, 3.12, 23.71], [1.371, 10.323, 19.997], [6.565, 6.526, 20.126], [4.089, 10.457, 19.655], [2.62, 3.118, 23.657], [1.159, 1.666, 15.151], [5.382, 4.862, 21.893], [10.216, 5.792, 15.342], [2.046, 1.623, 17.785], [5.381, 8.364, 21.89], [10.308, 10.12, 23.705], [2.87, 1.454, 19.613], [7.866, 10.118, 23.656], [7.908, 8.368, 21.699], [5.383, 1.365, 21.888], [2.852, 5.456, 17.668], [2.617, 10.115, 23.653], [4.209, 4.214, 14.673], [5.493, 6.827, 15.396], [2.661, 1.37, 21.698], [1.614, 3.962, 15.922], [2.659, 8.369, 21.693], [6.844, 9.996, 15.758], [5.059, 10.114, 23.703], [5.057, 6.612, 23.705], [4.04, 6.273, 19.908], [0.779, 8.942, 18.606], [1.247, 10.12, 22.18], [7.458, 1.54, 19.525], [7.91, 4.866, 21.701], [10.308, 6.617, 23.706], [6.965, 10.086, 20.072], [7.865, 6.621, 23.656], [7.784, 7.681, 17.073], [6.501, 3.114, 22.181], [2.459, 5.026, 19.526], [1.25, 3.121, 22.182], [10.447, 4.469, 17.811], [8.802, 6.073, 19.082], [7.912, 1.37, 21.7], [9.252, 9.175, 18.757], [7.869, 3.118, 23.657], [5.478, 4.846, 19.426], [3.91, 8.363, 23.279], [9.16, 8.367, 23.284], [0.567, 2.627, 16.947], [6.496, 6.614, 22.181], [9.163, 4.867, 23.285], [2.616, 6.619, 23.649], [3.915, 1.364, 23.281], [0.992, 6.292, 20.074], [2.568, 3.199, 14.312], [6.498, 10.116, 22.18], [0.131, 8.369, 21.894], [3.861, 3.407, 19.541], [6.515, 3.186, 20.105], [3.778, 1.682, 15.372], [2.348, 7.008, 14.822], [9.164, 1.369, 23.285], [4.026, 8.43, 19.718], [0.133, 1.373, 21.894], [2.661, 4.864, 21.696], [1.246, 6.618, 22.177], [1.654, 4.882, 13.464], [5.662, 8.345, 18.477], [0.131, 4.868, 21.892], [4.31, 9.8, 16.365], [0.498, 7.561, 13.06], [0.264, 7.228, 17.358], [0.856, 9.914, 16.889], [9.076, 9.742, 16.286], [1.196, 3.36, 20.047], [2.568, 9.125, 12.12], [9.08, 2.667, 19.327], [6.292, 1.423, 17.927], [5.822, 4.832, 17.527], [0.03, 1.104, 13.258], [4.531, 8.25, 12.092], [9.089, 8.839, 11.674], [6.705, 2.551, 15.308], [9.793, 4.478, 19.81], [5.801, 4.901, 15.504], [2.477, 0.084, 15.758], [7.606, 8.209, 19.404], [2.659, 8.248, 18.428], [5.598, 1.039, 16.164], [9.127, 1.975, 16.498], [8.068, 4.567, 15.925]]}, "structure_after_r2SCAN": {"cell_angstrom": [10.5, 10.5, 29.0], "elements": "O O O O O Si Si Si Si O Si Si O O O O O O O O Si Si O O Si Si O O O O Si O O Si Si O O Si O O Si Si Si Si O Si O O O O O O Si Si O O O Si O O O O O Si O O O O O Si O O Hf O Hf Hf Hf Hf O O O O O O O O O O O Hf O O O O O O O O O O O O O O Hf Hf Hf O O O O O Hf Hf Hf O O O O O Hf Hf Hf Hf Hf Hf O Hf O Hf Hf O O O O O Hf Hf O O Hf O O O O O O O Ca O Zr O O O Ca O O O Zr Zr Zr Zr O Zr O O", "tags": "0110100111100100111001010110001111000011111110111000011100000000001110012211112111212112212221211212122112122121212112121221222211221111212221121111111111111111111111", "positions_angstrom": [[1.5, 6.109, 8.624], [0.761, 10.123, 11.551], [8.501, 7.146, 13.683], [9.453, 1.032, 5.298], [9.644, 9.592, 14.095], [4.208, 8.184, 6.303], [9.647, 2.476, 6.092], [1.677, 6.45, 13.436], [10.095, 9.51, 10.604], [3.346, 9.674, 10.36], [7.467, 3.891, 9.539], [3.072, 6.487, 8.491], [7.533, 4.379, 7.994], [9.767, 4.816, 12.098], [8.498, 3.562, 5.679], [2.8, 2.696, 7.617], [2.001, 1.506, 9.791], [1.113, 3.842, 10.489], [4.856, 5.548, 12.083], [9.347, 2.106, 7.656], [7.524, 4.675, 6.408], [10.099, 4.443, 10.584], [7.769, 8.031, 7.736], [2.004, 2.276, 12.44], [6.704, 9.218, 7.766], [0.157, 6.92, 8.954], [6.934, 4.926, 13.512], [3.265, 4.152, 5.532], [8.193, 6.123, 6.023], [9.105, 8.671, 5.496], [2.218, 2.691, 10.877], [3.821, 2.999, 10.613], [9.329, 0.205, 9.77], [5.311, 2.314, 10.807], [9.963, 10.041, 5.809], [0.976, 9.902, 5.29], [5.645, 8.907, 6.581], [2.952, 1.328, 8.481], [5.366, 0.71, 11.074], [2.48, 9.951, 13.832], [6.188, 4.653, 12.095], [4.117, 6.83, 11.495], [9.49, 8.292, 13.153], [8.229, 2.85, 15.437], [9.816, 5.816, 9.757], [2.338, 2.895, 6.06], [9.083, 2.995, 14.075], [3.796, 6.648, 9.929], [6.992, 4.967, 10.7], [3.351, 7.867, 7.656], [0.69, 3.065, 5.928], [9.98, 10.101, 7.431], [4.397, 5.188, 6.171], [4.805, 10.18, 9.91], [5.884, 9.185, 9.211], [5.862, 3.064, 12.137], [5.934, 4.643, 5.968], [2.359, 10.478, 5.905], [3.961, 5.355, 7.739], [3.424, 9.337, 5.483], [2.252, 0.192, 7.537], [2.692, 1.472, 5.31], [4.458, 0.77, 8.745], [8.807, 7.499, 6.629], [10.143, 7.243, 7.493], [4.354, 6.725, 5.556], [0.314, 8.317, 9.751], [8.956, 3.411, 10.027], [6.36, 2.702, 9.613], [9.003, 0.622, 8.213], [7.481, 0.161, 7.783], [2.556, 6.893, 12.11], [3.849, 4.667, 23.245], [4.999, 2.916, 23.67], [8.974, 5.172, 13.804], [9.016, 6.004, 17.088], [5.772, 8.281, 16.442], [1.501, 5.915, 16.343], [10.249, 2.926, 23.674], [1.282, 10.18, 19.958], [6.499, 6.358, 20.089], [3.985, 10.277, 19.628], [2.557, 2.924, 23.62], [1.12, 1.585, 15.115], [5.319, 4.668, 21.856], [10.166, 5.699, 15.332], [2.018, 1.488, 17.725], [5.318, 8.169, 21.853], [10.245, 9.925, 23.668], [2.803, 1.303, 19.578], [7.803, 9.924, 23.619], [7.845, 8.173, 21.662], [5.32, 1.171, 21.851], [2.791, 5.315, 17.635], [2.554, 9.921, 23.616], [4.188, 4.116, 14.636], [5.419, 6.71, 15.392], [2.598, 1.176, 21.661], [1.562, 3.87, 15.896], [2.596, 8.175, 21.656], [6.775, 9.866, 15.701], [4.996, 9.92, 23.666], [4.994, 6.418, 23.668], [3.975, 6.09, 19.872], [0.677, 8.87, 18.534], [1.184, 9.926, 22.143], [7.454, 1.365, 19.486], [7.847, 4.672, 21.664], [10.245, 6.422, 23.67], [6.878, 9.914, 20.041], [7.802, 6.426, 23.619], [7.7, 7.563, 17.061], [6.438, 2.92, 22.144], [2.426, 4.826, 19.483], [1.187, 2.926, 22.145], [10.401, 4.357, 17.776], [8.725, 5.929, 19.055], [7.849, 1.175, 21.663], [9.156, 9.08, 18.714], [7.806, 2.923, 23.62], [5.455, 4.668, 19.407], [3.847, 8.169, 23.242], [9.097, 8.173, 23.247], [0.529, 2.517, 16.907], [6.433, 6.42, 22.144], [9.1, 4.672, 23.248], [2.553, 6.425, 23.612], [3.852, 1.17, 23.244], [0.904, 6.036, 20.036], [2.532, 3.134, 14.302], [6.435, 9.921, 22.144], [0.068, 8.175, 21.857], [3.819, 3.233, 19.498], [6.464, 2.983, 20.061], [3.733, 1.598, 15.357], [2.272, 6.982, 14.854], [9.101, 1.175, 23.248], [3.919, 8.247, 19.683], [0.07, 1.178, 21.857], [2.598, 4.67, 21.659], [1.182, 6.424, 22.14], [1.646, 4.856, 13.471], [5.559, 8.182, 18.445], [0.068, 4.674, 21.855], [4.247, 9.708, 16.355], [0.476, 7.517, 13.021], [0.171, 7.135, 17.343], [0.773, 9.842, 16.836], [8.99, 9.621, 16.227], [1.162, 3.145, 20.012], [2.542, 9.104, 12.083], [9.049, 2.533, 19.306], [6.327, 1.249, 17.862], [5.79, 4.676, 17.508], [-0.033, 1.068, 13.237], [4.535, 8.262, 12.046], [9.062, 8.8, 11.643], [6.665, 2.459, 15.26], [9.76, 4.361, 19.778], [5.77, 4.794, 15.49], [2.435, 0.007, 15.735], [7.505, 8.062, 19.358], [2.538, 8.089, 18.404], [5.568, 0.929, 16.105], [9.088, 1.9, 16.446], [8.02, 4.472, 15.897]]}, "run_times": ["melt and quench of 2 cells with the learned potential PET-MAD, 64 runs (166 atoms): 1,982 to 6,646 s each on 4 vCPUs (AMD EPYC, Intel Xeon).", "r²SCAN relaxation, 126 runs (166 atoms): 110 to 870 s each on 16 vCPUs (AMD EPYC, Intel Xeon).", "HSE06 single point, 4 runs (166 atoms): 451 to 991 s each on 16 vCPUs (AMD EPYC, Intel Xeon)."]}